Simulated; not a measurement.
{"formula": "CrXeF6", "space_group": "P2_1/c", "property": "effective masses", "method": {"name": "r²SCAN+U+rVV10 without spin–orbit coupling or phonons, as the bare bands' conductivity masses, averaged over each edge's carriers at 300 K", "program": "The DFT code and BoltzTraP2 26.3.1"}, "notes": ["A carrier's mass is the harmonic mean over directions.", "The distance to the next band is the least at one k-point, among the states within 0.1 eV of the edge.", "The moments are held in their order, which a real crystal may have lost at 300 K. Another order, even of nearly the same energy, can halve or double a heavy mass.", "Values are capped at 50 mₑ. A heavier mass is only rough, and the interpolation's noise can make it far too light.", "These masses can depend strongly on the U, and with the same U two codes differed by a quarter in one of our tests. Real carriers in such a crystal may hop as small polarons, which are left out.", "Coordinates of k are in the reciprocal axes of the conventional cell.", "The remaining notes are on the crystal's structure and ground state.", "In our tests on five chlorides and bromides, the gap in r²SCAN with a U was up to 1.5 eV too narrow. We have tested no fluoride, whose gap may be several eV too narrow.", "r²SCAN+U+rVV10 can choose the wrong magnetic order, or give one to a crystal that really has none."], "caution": "Some of these results are doubtful; see the notes after them.", "values": {"electron_mass_mₑ": "over 50", "electron_masses_by_direction_mₑ": {"normal to the ab plane": "over 50", "along b": "over 50", "along a": "over 50"}, "electron_density_of_states_mass_mₑ": 37, "effective_density_of_conduction_states_at_300_K_per_cm3": 5.7e+21, "conduction_bottom_at": "zone-boundary point k = (0.5, 0.5, −1)", "distance_to_the_next_conduction_band_of_its_spin_eV": 0.0, "hole_mass_mₑ": "over 50", "hole_masses_by_direction_mₑ": {"at 3° from a": 25, "along b": "over 50", "at 3° from the normal to the ab plane": "over 50"}, "hole_density_of_states_mass_mₑ": 22, "effective_density_of_valence_states_at_300_K_per_cm3": 2.6e+21, "valence_top_at": "zone-boundary point k = (0, 0.5, 0)", "distance_to_the_next_valence_band_of_its_spin_eV": 0.0}, "structure": {"cell": {"a": 7.339, "b": 7.192, "c": 12.325, "beta": 126.73}, "sites": [["Cr", "4e", 0.0119, 0.0942, 0.259], ["Xe", "4e", 0.3801, 0.6544, 0.6126], ["F", "4e", 0.0316, 0.1524, 0.8104], ["F", "4e", 0.1037, 0.1553, 0.1602], ["F", "4e", 0.1593, 0.549, 0.1887], ["F", "4e", 0.2715, 0.0475, 0.4087], ["F", "4e", 0.2953, 0.6488, 0.4147], ["F", "4e", 0.4744, 0.6508, 0.7973]], "relaxed_in": "r²SCAN+U+rVV10 (U = 1 eV on Cr)", "starting_structure": "a measured one from the Crystallography Open Database"}, "ground_state": {"method": "r²SCAN+U+rVV10", "program": "dft", "energy_above_hull_meV_per_atom": 4, "magnetic_order": "antiferromagnetic"}, "notes_on_the_results": {"notes": ["Electrons, whose edge lies at the zone-boundary point k = (0.5, 0.5, −1): 150 mₑ normal to the ab plane, 2800 along b and 3300 along a, with a harmonic mean of 400. Their density-of-states mass, with all bands and valleys, is 37.4 mₑ. At the edge's own wavevector, the next band of its spin lies 0.01 eV higher. Among the states within 0.1 eV of the edge, that vertical distance falls to zero.", "Holes, whose edge lies at the zone-boundary point k = (0, 0.5, 0): 24.6 mₑ at 3° from a, 210 along b and 280 at 3° from the normal to the ab plane, with a harmonic mean of 61. Their density-of-states mass, with all bands and valleys, is 21.9 mₑ. At the edge's own wavevector, the next band of its spin lies 0.03 eV lower. Among the states within 0.1 eV of the edge, that vertical distance falls to zero.", "HSE06 puts the conduction bottom at zone-boundary point k = (0.5, 0, −1), so the electrons' masses may differ from these.", "The gap of these bands, 1.58 eV, is well under HSE06's, 3.45, but HSE06 can overstate the gaps of such compounds, so either may be the nearer.", "The remaining notes are on the crystal's structure and ground state.", "Its volume ends 5% smaller than in the measured structure from which it began. The calculation leaves out thermal and zero-point expansion."], "on_the_method": {"known_error": "We have no test on magnets or on bands as narrow as its electrons' and holes', whose masses depend strongly on the functional and the U, and whose real carriers often hop as small polarons."}}, "run_times": {"this_property": ["r²SCAN+U+rVV10 single point with band energies, 5 runs (32 atoms, 72 k-points, spin-polarised): from 57 s (bands at 1 k-point) to 4.5 min (bands at 320 k-points) on 16 vCPUs (AMD EPYC), summing to 13 min.", "BoltzTraP2, band interpolation and Boltzmann transport (32 atoms, 12 bands, 51 irreducible k-points): 5 s on 4 vCPUs (AMD EPYC).", "Together these used 3.5 vCPU-hours."]}}